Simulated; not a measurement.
{"formula": "C4H4ON2S", "space_group": "P-1", "property": "lattice thermal conductivity", "of": {"temperature_K": 300}, "method": {"name": "the phonons' Boltzmann equation with three-phonon, four-phonon and isotope scattering, and wave-like tunnelling between branches, on forces from r²SCAN+rVV10", "program": "The DFT code, phono3py 4.13 and FourPhonon 1.3, with our own scripts for the force constants", "known_error": "Our test against measurement left out runs that failed such a check."}, "notes": ["An element's sites are numbered in the order in which the structure lists them.", "Wavevectors q are in the reciprocal axes of the conventional cell.", "The remaining notes are on the crystal's structure and ground state.", "In a crystal of molecules, the gap in r²SCAN+rVV10 was typically 35 to 45% narrower than by G₀W₀ in our tests."], "caution": "Some of these results are doubtful; see the notes after them.", "values": {"conductivity_W_per_m_K": null}, "structure": {"cell": {"a": 4.211, "b": 5.929, "c": 10.444, "alpha": 105.77, "beta": 94.18, "gamma": 92.48}, "sites": [["C", "2i", 0.0635, 0.3559, 0.1992], ["C", "2i", 0.1354, 0.6779, 0.3974], ["C", "2i", 0.2102, 0.4484, 0.3231], ["C", "2i", 0.2173, 0.3011, 0.7947], ["H", "2i", 0.1015, 0.1822, 0.1376], ["H", "2i", 0.1427, 0.0471, 0.6149], ["H", "2i", 0.2631, 0.6014, 0.9494], ["H", "2i", 0.3781, 0.3529, 0.3682], ["O", "2i", 0.2478, 0.781, 0.5121], ["N", "2i", 0.0832, 0.2122, 0.6684], ["N", "2i", 0.1435, 0.5213, 0.8575], ["S", "2i", 0.4551, 0.1468, 0.8708]], "relaxed_in": "r²SCAN+rVV10", "starting_structure": "a measured one from the Crystallography Open Database"}, "ground_state": {"method": "r²SCAN+rVV10", "program": "dft", "energy_above_hull_meV_per_atom": 139, "magnetic_order": "none"}, "notes_on_the_results": {"notes": ["The conductivity isn't settled, since much of the heat would pass by tunnelling between modes, which this method overestimates in a crystal of weakly bound layers, chains or molecules.", "The solution itself came to 1.55 W/(m K), as a mean over directions. That and the figures below may be far off, and count as no values. The force constants were fitted to the forces in 142 randomly displaced supercells, with Born charges found by perturbation theory with r²SCAN.", "By direction, the solution came to 1.16 W/(m K) along a, 1.64 along b and 1.57 along c, and its principal values are 0.55, 1.91 and 2.18. The lowest lies 42° from a. Across weak bonds the value is the least sure: in three layered crystals, other random supercells moved it by 11 to 24%, and the ratio of the best direction to the worst by up to 37%. The middle principal value, 1.91, may be too high, since 37% of it is tunnelling between modes, which this method overestimates across weakly bound chains or molecules.", "The heat capacity is 1.60 MJ/(m³ K). In displacements as large as classical thermal motion's, the cubic forces are 12% of the harmonic ones. The strongest bonds set that figure, which says little of a loosely held atom. Over all the modes, most of which carry little heat, the phonons' widths are on average 7.8% of their frequencies, and would be 2.1% without four-phonon scattering. Four-phonon collisions make 31% of the scattering of those that carry the heat.", "Half of the heat is carried by phonons below 39 cm⁻¹, and nine tenths below 84, in a spectrum that reaches 3223 and whose widest gap runs from 1755 to 3053. Half is carried by free paths of over 11 nm, in modes that hold 0.83% of the heat capacity. Half is carried by phonons that are faster than 2.8 km/s, and half by those that live longer than 3.6 ps. These medians follow whichever modes still carry the heat, so more scattering can raise them. Those figures are of the mean over directions. In the worst one, half of the heat is carried by modes that hold 0.42% of the heat capacity, and the carriers' velocities have a median component that way of 2.3 km/s, and their lifetimes a median of 2.6 ps. In the best, those are 0.48%, 2.2 km/s and 3.9 ps.", "By frequency, in steps of 20 cm⁻¹ from zero, the shares of the heat are 18, 33, 26, 12, 5 and 1%, with 5% above 120. By branch, counted from the lowest at each wavevector, the first 6 carry 31, 27, 22, 7, 4 and 2%, and the other 66 together 7%.", "These are the 8 modes with the largest shares of the heat on this mesh of 315 wavevectors, each with its number of equivalent wavevectors, its frequency, speed and lifetime, and their joint share: branch 1 at q = (1/9, 0, 0), ×2, 19 cm⁻¹, 3.6 km/s, 16 ps, 4.7%; branch 2 at q = (0, 0, 1/5), ×2, 18 cm⁻¹, 3.4 km/s, 20 ps, 3.5%; branch 3 at q = (0, 0, 1/5), ×2, 38 cm⁻¹, 5.7 km/s, 6.7 ps, 3.4%; branch 3 at q = (0, 1/7, −1/5), ×2, 41 cm⁻¹, 5.4 km/s, 5.8 ps, 3.3%; branch 3 at q = (1/9, 0, 0), ×2, 35 cm⁻¹, 5.6 km/s, 4.1 ps, 3.0%; branch 1 at q = (1/9, 0, −1/5), ×2, 19 cm⁻¹, 3.1 km/s, 13 ps, 2.5%; branch 2 at q = (1/9, 0, 1/5), ×2, 39 cm⁻¹, 3.5 km/s, 8.2 ps, 1.7%; branch 3 at q = (0, 1/7, 0), ×2, 33 cm⁻¹, 3.8 km/s, 5.5 ps, 1.6%. The modes nearest Γ also stand for the longer waves that the mesh misses, so their shares, and those of the lowest frequencies, depend on the mesh. The four-phonon rates are sampled at random, so the lifetime and share of a mode that is scattered mostly that way can be far off.", "It would be 42% higher without four-phonon scattering, the same with one isotope of each element, and the same by relaxation times. Tunnelling between modes gives 38% of it, or 0.59 W/(m K), which is left out of the shares of the heat above. Our own correction for the longest sound waves, which phono3py's mesh samples poorly, gives 11% of the conductivity. In grains of 100 nm, whose walls scatter every phonon, it is 1.40 W/(m K), or 90% as much. That includes 0.59 W/(m K) of tunnelling, which was calculated again with the walls' scattering added to the modes' widths. Of the heat in those grains, tunnelling aside, half is carried below 41 cm⁻¹ and nine tenths below 89, and the lowest three branches carry 77%. With tunnelling, the conductivity within such a grain is 1.03 W/(m K) along a, 1.52 along b and 1.38 along c. Tunnelling isn't calculated again for the mean values without four-phonon scattering and with one isotope of each element, but is held at 0.59 W/(m K).", "By the fitted force constants, the lowest optical mode at Γ is 58 cm⁻¹, moving the atoms mostly along a, with 49% of its kinetic energy on S, 27% on C (11% on C4) and 20% on N (11% on N2); and the lowest mode of the waves that double the cell, at q = (0, 0, 1/2), is 29 cm⁻¹, with 36% of its kinetic energy on C (14% on C2 and 10% on C3), 27% on O, 18% on N (14% on N1) and 16% on S. Under 40 cm⁻¹ the fit can be off by tens of cm⁻¹, and can hide a weak instability. A mode can be low because its atoms are heavy, so these shares needn't show which atom is held most loosely.", "At 300 K its phonons are strongly damped. Heat then also shifts their frequencies, which is left out, and can change the value by a third or more. The widths and the four-phonon share may be too high, and the conductivity too low, since the crystal has stiff bonds, with phonons up to 3223 cm⁻¹, and where such bonds swing, as in a molecular ion, this method can overstate four-phonon scattering. Hydrogen's zero-point motion is large, and its effect on the force constants is left out. In our test, r²SCAN gave LiH 1.5 times its measured conductivity, and NaH 3 times a pressed pellet's.", "In its harmonic spectrum, by frozen waves, a mode at Γ or on the zone's boundary is too soft, beside the calculation's noise, to be sure of its frequency or that it's real.", "The remaining notes are on the crystal's structure and ground state.", "Another structure of this formula, a measured one (COD 4506048) in space group P2_1/c, made of separate C₄H₄ON₂S molecules whose atoms are bonded differently, lies 7 meV per atom below the crystal."]}, "run_times": {"this_property": ["Drawing of randomly displaced supercells: 5 s on 4 vCPUs (AMD EPYC).", "r²SCAN+rVV10 single point, 146 runs: from 6 s (96 atoms, 4 k-points) to 38 s (120 atoms, 4 k-points) on 16 vCPUs (Intel Xeon), summing to 25 min.", "r²SCAN DFPT permittivity and Born charges with their ground state (24 atoms, 40 k-points, further k-points of its own for the field's response): 35 s on 16 vCPUs (Intel Xeon).", "phono3py and FourPhonon, phonon Boltzmann transport with three-phonon scattering and randomly sampled four-phonon processes, after a fit of force constants to given forces (24 atoms, 315 three-phonon q-points): 18 min on 16 vCPUs (AMD EPYC).", "Together these used 12 vCPU-hours."]}}